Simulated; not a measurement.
{"formula": "Sc5Pt2Au", "space_group": "Pbam", "property": "plasma frequency and Fermi velocity", "method": {"name": "r²SCAN", "program": "The DFT code and BoltzTraP2 26.3.1", "known_error": "In our tests on 28 metals, its plasma frequencies missed the measured ones by 13% in the median and were mostly too high, most of all in the magnets Fe and FeSn, at 1.7 and 2.6 times the measured."}, "notes": ["BoltzTraP2 interpolated the bands from 312 irreducible k-points. The sums over the Fermi surface are at 300 K, without spin–orbit coupling. The plasma frequency is Drude's, unscreened. All electrons are taken to have one mean free path λ, which isn't calculated. Correlations that make electrons heavier are left out."], "structure": {"cell": {"a": 6.268, "b": 11.231, "c": 4.58}, "sites": [["Sc", "2a", 0, 0, 0], ["Sc", "4g", 0.1687, 0.2789, 0], ["Sc", "4h", 0.1718, 0.6061, 0.5], ["Pt", "4h", 0.0763, 0.8468, 0.5], ["Au", "2c", 0, 0.5, 0]], "relaxed_in": "r²SCAN", "starting_structure": "a calculated one from the Alexandria database"}, "values": {"plasma_frequency_eV": 2.16, "rms_fermi_velocity_1e5_m_per_s": 1.83, "resistivity_times_mean_free_path_1e-16_ohm_m2": 22.6, "lowest_plasma_frequency_eV": 1.76, "highest_plasma_frequency_eV": 2.46, "resistivity_times_mean_free_path_along_best_axis_1e-16_ohm_m2": 19.2, "resistivity_times_mean_free_path_along_worst_axis_1e-16_ohm_m2": 32.0}, "ground_state": {"method": "r²SCAN", "program": "dft", "energy_above_hull_meV_per_atom": 97, "magnetic_order": "none"}, "notes_on_the_results": {"notes": ["The plasma frequency is 2.46 eV along c, 2.20 along b and 1.76 along a, with a root mean square of 2.16. On their own k-mesh, these sums have 1.07 states per eV and atom at the Fermi level.", "The resistivity times λ is 19.2 × 10⁻¹⁶ Ω m² along b, 20.2 along c and 32.0 along a, with a harmonic mean of 22.6."]}, "run_times": {"this_property": ["r²SCAN single point with band energies, 5 runs (16 atoms, 140 k-points): from 12 s (bands at 54 k-points) to 2.4 min (bands at 320 k-points) on 16 vCPUs, summing to 5.2 min.", "BoltzTraP2, band interpolation and Boltzmann transport, 3 runs (16 atoms, 10 bands): from 3 s (54 irreducible k-points) to 3 s (312 irreducible k-points) on 4 vCPUs (Intel Xeon), summing to 9 s.", "Together these used 84 vCPU-minutes."]}}